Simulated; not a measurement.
{"formula": "MgIr5Ga4", "space_group": "P4/mmm", "property": "Mössbauer parameters", "of": {"nucleus": "193Ir"}, "method": {"name": "r²SCAN", "program": "dft", "known_error": "These runs use's own PAW data, which differ from the ground state's."}, "notes": ["Spin–orbit coupling is left out, which can move the gradients at and beside Ir. In our tests it moved some heavy elements' by next to nothing, and Bi's in Bi₂Se₃ by over half."], "values": {"sites": {"Ir1": {"isomer_shift_mm_per_s": -1.28, "quadrupole_splitting_mm_per_s": -0.74, "Vzz_1e21_V_per_m2": -4.81, "asymmetry": 0, "Vzz_axis": "along c"}, "Ir2": {"isomer_shift_mm_per_s": -0.76, "quadrupole_splitting_mm_per_s": 0.73, "Vzz_1e21_V_per_m2": 4.74, "asymmetry": 0, "Vzz_axis": "along c"}, "Ir3": {"isomer_shift_mm_per_s": -1.26, "quadrupole_splitting_mm_per_s": -0.81, "Vzz_1e21_V_per_m2": -5.24, "asymmetry": 0, "Vzz_axis": "along c"}}, "mean_isomer_shift_mm_per_s": -1.06}, "structure": {"cell": {"a": 3.035, "c": 15.172}, "sites": [["Mg", "1a", 0, 0, 0], ["Ir", "1d", 0.5, 0.5, 0.5], ["Ir", "2h", 0.5, 0.5, 0.1076], ["Ir", "2h", 0.5, 0.5, 0.3028], ["Ga", "2g", 0, 0, 0.1979], ["Ga", "2g", 0, 0, 0.3995]], "relaxed_in": "r²SCAN", "starting_structure": "a calculated one from the Alexandria database"}, "ground_state": {"method": "r²SCAN", "program": "dft", "energy_above_hull_meV_per_atom": 32, "magnetic_order": "none"}, "notes_on_the_results": {"notes": ["The parameters are for atoms at rest. Velocities are for the γ ray of 73 keV. The splitting has the sign of eQVzz, for the ground level's tabulated quadrupole moment Q of +751 mb (Stone, IAEA, INDC(NDS)-0833, 2021). A site's number counts its element's sites in the structure's order.", "By Löwdin's projections in the DFT code, Ir1's d orbitals hold 8.14 electrons, and dxy + dx²−y² − (dxz + dyz)/2 − dz² is 0.00, with z along the axis of Vzz; Ir2's d orbitals hold 8.34 electrons, and dxy + dx²−y² − (dxz + dyz)/2 − dz² is −0.05, with z along the axis of Vzz; Ir3's d orbitals hold 8.14 electrons, and dxy + dx²−y² − (dxz + dyz)/2 − dz² is −0.01, with z along the axis of Vzz. These counts move charge from anions to cations, so they compare only between sites with like neighbours, and to about 0.03 electron. A positive imbalance makes Vzz more positive, but uneven p orbitals, which aren't counted, often outweigh it.", "The isomer shift is against Ir metal, from the density at the nucleus by a straight line that is fitted to the measured shifts of 7 sites. So few sites make the known error itself unsure, and five of them are complex ions, which we calculated in salts of our own choice."]}, "run_times": {"this_property": ["r²SCAN single point with electric field gradients (10 atoms, 2,888 k-points): 1.9 min on 4 vCPUs (Intel Xeon).", "r²SCAN single point with electric field gradients on a coarser k-mesh as a check (10 atoms, 1,350 k-points): 70 s on 4 vCPUs (Intel Xeon).", "r²SCAN single point (10 atoms, 676 k-points): 14 s on 4 vCPUs (AMD EPYC).", "Together these used 13 vCPU-minutes."]}}